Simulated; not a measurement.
{"formula": "GdNpPO", "space_group": "Pmc2_1", "property": "magnetic ordering temperature, exchange couplings and magnons", "method": {"name": "r²SCAN fit to collinear orders' energies, with a classical Monte Carlo", "program": "The DFT code and UppASD 6.0.2", "known_error": "Our tests had too few crystals with such spins to give its error."}, "notes": ["The couplings are from the energies of collinear orders, with the relaxed crystal held. 38 runs were made, in cells of up to 16 atoms. The k-meshes have 48 to 96 points. The order's distortion, which is averaged out of the structure, is left out of these runs too. It lowers the calculated order, so the model can understate that order's stability and its ordering temperature.", "The Curie–Weiss temperature is much rougher than an ordering temperature, and can have the wrong sign where couplings compete.", "The model leaves out the spins' dipolar energy, which matters where they order at a few kelvin.", "The remaining notes are on the crystal's structure and ground state.", "A partly filled 5f shell has several states in r²SCAN, and a calculation can end in one that is up to 0.1 eV per atom above the lowest, with another gap and another ranking of the magnetic orders.", "The ground state's moments on neptunium are the spins alone, without the orbital moments that spin–orbit coupling brings. The real moments on neptunium, and their order, may be quite different, or they may vanish.", "r²SCAN puts the filled 5f levels of neptunium too high and the empty ones too low, so the real gap may be much wider than r²SCAN's.", "The ground state's two gaps alone don't show whether spin–orbit coupling has inverted the bands.", "r²SCAN can choose the wrong magnetic order, or give one to a crystal that really has none."], "caution": "Some of these results are doubtful; see the notes after them.", "structure": {"cell": {"a": 4.194, "b": 7.749, "c": 5.779}, "sites": [["Gd", "2a", 0, 0.1221, 0], ["Np", "2b", 0.5, 0.298, 0.4539], ["P", "2b", 0.5, 0.3438, 0.9529], ["O", "2a", 0, 0.1691, 0.3929]], "relaxed_in": "r²SCAN", "starting_structure": "a calculated one from the Open Quantum Materials Database"}, "values": {"neel_temperature_K": null}, "ground_state": {"method": "r²SCAN", "program": "dft", "energy_above_hull_meV_per_atom": 277, "magnetic_order": "antiferromagnetic"}, "notes_on_the_results": {"notes": ["The fit is too poor for any of the figures below to be given as a value. Such a misfit comes from couplings of more than two spins, from orbitals that are filled differently in different orders, or from longer couplings than could be fitted.", "They are fitted to E = −Σ J e·e over pairs of unit vectors, so a positive J favours parallel spins. There are 7 couplings, out to 4.3 Å, which take in those of longer bonds. Of the couplings, 6 are too small to tell from none, and taken as none. The fit misses the energies by 15 meV per spin, where those energies span 69 meV per spin. The spins are Gd 7.5 and Np 4.4 μB, by the orders' net moments. Spin–orbit coupling is left out, and the functional describes the f moments of Np badly, so what follows may be far from the truth.", "The chief couplings in meV, each with the first atom's number of such neighbours: Np–Np +16.5 (2 at 4.26 Å).", "All of one atom's couplings add up to: Gd 0.00, Np +33.1 meV.", "In the model this order is stable against every small turn, so no spiral, canting or other order lies lower.", "In a classical Monte Carlo (UppASD) it orders at 2.6 K, against 128 K in mean field. Its couplings of over a twentieth of the strongest join the spins only into chains. The Monte Carlo's figure then rests on what little holds the order together, and on the shape of the sample that was simulated, so it isn't given as a value. Whether and where the real crystal orders would also depend on quantum fluctuations and on the anisotropy, which is left out. The Curie–Weiss temperature is +32 K for these classical spins.", "Magnons, by UppASD's linear spin-wave theory without anisotropy: their band is 30 meV wide, and a softer mode lies below the long waves, so no speed is given for them.", "With the same couplings, quantum spins that all had one S would have mean-field and Curie–Weiss temperatures (S + 1)/S times as large as these classical ones. But the model's moments differ in size, and if the real spins do too, no such factor holds.", "The remaining notes are on the crystal's structure and ground state.", "In its magnetic order, a distortion shifts atoms by up to 0.02 Å, which is averaged out in the structure that is given."]}, "run_times": {"this_property": ["r²SCAN single point, 22 runs (16 atoms, spin-polarised): from 34 s to 4.5 min (both of those: 48 k-points) on 16 vCPUs, summing to 29 min.", "r²SCAN single point, 16 runs (spin-polarised): from 53 s (8 atoms, 96 k-points) to 2.7 min (16 atoms, 48 k-points) on 4 vCPUs (AMD EPYC), summing to 29 min.", "UppASD, classical Heisenberg Monte Carlo temperature scan with the model's ground state and spin waves (8 spins and 4 couplings per cell, supercells of some thousands of spins): 47 s on 16 vCPUs (AMD EPYC).", "Together these used 10 vCPU-hours."]}}